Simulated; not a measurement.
{"formula": "Pr2NiGa12", "space_group": "P4/nbm", "property": "pair of antisites", "of": {"defect": "two of Ga, Ni and Pr on each other's sites", "charge": 0}, "method": {"name": "r²SCAN supercell, relaxed in a fixed cell", "program": "our DFT code", "known_error": "It wasn't checked against measurement; in our tests larger cells changed it by up to 0.52 eV, and may change it by more where the two atoms aren't neighbours or leave their sites."}, "notes": ["An element's sites are numbered in the order in which the structure lists them.", "The remaining notes are on the crystal's structure and ground state.", "Pr is calculated as trivalent, with its 4f electrons held in the core, so their moment and levels are left out. Its PAW file is pslibrary's, regenerated with an added f projector that was set by agreement with VASP."], "structure": {"origin_choice": 2, "cell": {"a": 6.031, "c": 15.35}, "sites": [["Pr", "4h", 0.75, 0.25, 0.2433], ["Ni", "2c", 0.75, 0.25, 0], ["Ga", "4g", 0.25, 0.25, 0.1815], ["Ga", "4g", 0.25, 0.25, 0.3413], ["Ga", "8m", 0.0003, 0.9997, 0.0829], ["Ga", "8m", 0.0738, 0.9262, 0.5709]], "relaxed_in": "r²SCAN", "starting_structure": "a calculated one from the Materials Project"}, "values": {"energy_to_exchange_two_nearby_atoms_eV": null}, "ground_state": {"method": "r²SCAN", "program": "our DFT code", "energy_above_hull_meV_per_atom": 0, "magnetic_order_without_4f_moments": "none"}, "notes_on_the_results": {"notes": ["Its energy isn't settled. Of the 20 atoms over 5.7 Å away, it moves 2 by more than the 0.5 Å that is allowed. The largest such move is Ga's 0.83 Å, so the supercell may be too small for it, or the crystal unstable. In a supercell of 60 atoms that repeats every 8.5 Å, the calculation gave 0.71 eV for the exchange of Ga1–Ni (4.11 Å). The swap is set against the supercell relaxed without it, which lies 0.05 eV above the undistorted crystal. A lone swap's energy in this crystal may be very different, so nothing here counts as a value. A learned potential (PET-OMat) gave DFT its first guess."]}, "run_times": {"this_property": ["The learned potential PET-OMat, relaxations of a supercell with an antisite pair, 2 runs (60 atoms): 53 s (1 defect position) and 72 s (10 defect positions) on 16 vCPUs.", "Our DFT code, r²SCAN relaxation in a fixed cell, 9 runs (60 atoms, 18 k-points): from 76 s (9 steps) to 5.2 min (10 steps) on 16 vCPUs, summing to 22 min.", "Our DFT code, r²SCAN single point, 17 runs (60 atoms): from 67 s (18 k-points, spin-polarised) to 3.9 min (128 k-points) on 16 vCPUs, summing to 31 min.", "Our DFT code, r²SCAN single point, 2 runs (30 atoms): 27 s (36 k-points) and 82 s (256 k-points) on 4 vCPUs.", "Together these used 15 vCPU-hours.", "Its runs, timed or not, include those on the perfect crystal."]}}